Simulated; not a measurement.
{"formula": "WO2(SeO3)", "space_group": "Cc", "property": "spin–orbit splittings at the band edges", "method": {"name": "r²SCAN with spin–orbit coupling", "program": "dft", "known_error": "In our tests on 11 semiconductors with no atom heavier than tellurium, r²SCAN's split-off energies were typically 5% under the measured ones (in Carrier and Wei, arXiv:cond-mat/0403409), while its gaps are usually too narrow, and its spin splittings have had only one test against measurement (Sakano et al., arXiv:1205.3005)."}, "notes": ["The bands, and so the gap, were made self-consistent with spin–orbit coupling, with no atom moved.", "Coordinates of k are in the reciprocal axes of the conventional cell.", "The remaining notes are on the crystal's structure and ground state.", "The gap in r²SCAN is typically 20 to 30% too narrow, by our tests."], "structure": {"cell": {"a": 8.623, "b": 6.612, "c": 7.29, "beta": 110}, "sites": [["W", "4a", 0, 0.0064, 0], ["Se", "4a", 0.0294, 0.4428, 0.2886], ["O", "4a", 0.0097, 0.2861, 0.087], ["O", "4a", 0.2076, 0.0254, 0.577], ["O", "4a", 0.229, 0.4341, 0.4119], ["O", "4a", 0.4479, 0.2241, 0.9196], ["O", "4a", 0.4664, 0.4268, 0.2411]], "relaxed_in": "r²SCAN", "starting_structure": "a calculated one from the Alexandria database"}, "values": {"r²SCAN_gap_without_the_coupling_eV": 2.78, "r²SCAN_gap_with_the_coupling_eV": 2.75, "valence_top_at": "near k = (0.31, 0.46, −0.01)", "conduction_bottom_at": "near k = (0.94, 0, −0.03)", "valence_spin_splitting_meV": 8, "valence_spin_splitting_coefficient_α_eV_Å": "under 0.05", "conduction_spin_splitting_meV": 8, "conduction_spin_splitting_coefficient_α_eV_Å": 0.1}, "ground_state": {"method": "r²SCAN", "program": "dft", "energy_above_hull_meV_per_atom": 45, "magnetic_order": "none"}, "notes_on_the_results": {"notes": ["Without the coupling, neither edge is a threefold level that lies clear of the other bands, so no split-off energy is given.", "Spins at the valence edge: the band's two branches lie 8.3 meV apart. The edge lies 0.161 Å⁻¹ from the zone-boundary point k = (0.5, 0.5, 0), where time reversal makes them meet, and 8.2 meV higher than the band there. Near that point they have no splitting that is linear in k, or one with a coefficient under 0.05 eV Å. The fit gives about 0.046, which is too small to be resolved here.", "Spins at the conduction edge: the band's two branches lie 8.1 meV apart. The edge lies 0.057 Å⁻¹ from the zone-boundary point k = (1, 0, 0), where time reversal makes them meet, and 1.9 meV lower than the band there. Near that point they part by 2αk, with a linear coefficient α of 0.10 eV Å roughly along [1 0 3], 0.09 along [0 1 0], and next to nothing at right angles to both. The spins mix Rashba's pattern with Dresselhaus's. Their component along any one axis makes up at most 58% of their squared length, with each direction of k weighted by its splitting squared. Rashba's pattern makes up 31% of the spins' squared length, with the same weights."]}, "run_times": {"this_property": ["r²SCAN+SOC single point with band energies (14 atoms, 48 k-points, with a search for the band edges over many further k-points): 39 s on 16 vCPUs (AMD EPYC)."]}}